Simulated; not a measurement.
{"formula": "MoP3O9", "space_group": "Cc", "property": "magnetic ordering temperature, exchange couplings and magnons", "method": {"name": "r²SCAN+U (U = 2.7 eV on Mo) fit to collinear orders' energies, with a classical Monte Carlo", "program": "The DFT code and UppASD 6.0.2", "known_error": "On oxides and fluorides with a U it was mostly too low, and came within a quarter of the measured ordering temperature for 7 of 9 in our first test but only 1 of 11 in a second, where it gave 0.1 to 2 times the measured one, and it was far too high for a ferromagnetic iodide."}, "notes": ["These values belong to the calculated collinear order, which may well not be the real one, and another order would have others.", "The couplings are from the energies of collinear orders, with the relaxed crystal held. 12 runs were made, in cells of up to 156 atoms. The k-meshes have 6 to 12 points.", "The model leaves out anisotropy, which can hold a collinear order against a small gain.", "The Curie–Weiss temperature is much rougher than an ordering temperature, and can have the wrong sign where couplings compete.", "A coupling's neighbours are the number of such pairs that an atom of its first site has, on average.", "With the same couplings, quantum spins S would have mean-field and Curie–Weiss temperatures (S + 1)/S times as large as these classical ones.", "With a U the couplings and magnons may still be too strong. Classical spins order too low, which can hide that in the temperature.", "An element's sites are numbered as they come in the structure.", "The remaining notes are on the crystal's structure and ground state.", "The gap in r²SCAN+U may be too narrow, but a U on Mo or W can also open a gap in a crystal that is really a metal.", "r²SCAN+U can choose the wrong magnetic order, or give one to a crystal that really has none."], "caution": "The crystal's structure or ground state is in some doubt; see the notes after the results.", "structure": {"cell": {"a": 13.539, "b": 19.635, "c": 9.664, "beta": 127.17}, "sites": [["Mo", "4a", 0, 0.0785, 0], ["Mo", "4a", 0.0027, 0.4108, 0.0023], ["Mo", "4a", 0.4809, 0.2563, 0.9654], ["P", "4a", 0.1342, 0.195, 0.3069], ["P", "4a", 0.1359, 0.1362, 0.8156], ["P", "4a", 0.1475, 0.4734, 0.8365], ["P", "4a", 0.2237, 0.3587, 0.7058], ["P", "4a", 0.253, 0.3096, 0.2576], ["P", "4a", 0.2663, 0.0241, 0.7766], ["P", "4a", 0.3445, 0.1376, 0.6524], ["P", "4a", 0.3482, 0.1979, 0.1508], ["P", "4a", 0.3573, 0.4687, 0.6729], ["O", "4a", 0.0244, 0.2134, 0.2991], ["O", "4a", 0.0384, 0.107, 0.8247], ["O", "4a", 0.0501, 0.465, 0.8616], ["O", "4a", 0.0949, 0.1678, 0.649], ["O", "4a", 0.1073, 0.1637, 0.1469], ["O", "4a", 0.1291, 0.3125, 0.5661], ["O", "4a", 0.1331, 0.469, 0.2258], ["O", "4a", 0.1352, 0.3314, 0.0902], ["O", "4a", 0.1518, 0.0089, 0.1276], ["O", "4a", 0.1569, 0.4037, 0.7632], ["O", "4a", 0.2173, 0.1438, 0.4636], ["O", "4a", 0.2164, 0.1903, 0.9672], ["O", "4a", 0.2253, 0.258, 0.3593], ["O", "4a", 0.2375, 0.0799, 0.8673], ["O", "4a", 0.2571, 0.41, 0.6109], ["O", "4a", 0.2802, 0.4769, 0.0212], ["O", "4a", 0.3283, 0.0642, 0.7041], ["O", "4a", 0.3313, 0.2677, 0.2154], ["O", "4a", 0.338, 0.3298, 0.8652], ["O", "4a", 0.3379, 0.3622, 0.3852], ["O", "4a", 0.35, 0.1893, 0.7696], ["O", "4a", 0.3646, 0.0179, 0.4255], ["O", "4a", 0.3682, 0.1419, 0.2689], ["O", "4a", 0.3888, 0.497, 0.8382], ["O", "4a", 0.4468, 0.2097, 0.1295], ["O", "4a", 0.4503, 0.1369, 0.6436], ["O", "4a", 0.4641, 0.4453, 0.6781]], "relaxed_in": "r²SCAN+U (U = 2.7 eV on Mo)", "starting_structure": "a measured one from the Crystallography Open Database"}, "values": {"curie_temperature_K": null, "mean_field_temperature_K": null, "curie_weiss_temperature_K": 0.81, "model_keeps_the_order": false, "magnon_bandwidth_meV": null, "mean_spins_with_what_they_induce_μB": {"Mo1": 3.0, "Mo2": 3.0, "Mo3": 3.0}, "chief_couplings": [{"pair": "Mo1–Mo2", "distance_Å": 5.42, "neighbours": 1, "spins": "opposed", "J_meV": -0.17}, {"pair": "Mo1–Mo2", "distance_Å": 5.48, "neighbours": 1, "spins": "opposed", "J_meV": -0.43}, {"pair": "Mo3–Mo3", "distance_Å": 5.45, "neighbours": 2, "spins": "opposed", "J_meV": -0.35}, {"pair": "Mo1–Mo3", "distance_Å": 5.68, "neighbours": 1, "spins": "half opposed", "J_meV": 0.56}, {"pair": "Mo2–Mo3", "distance_Å": 5.7, "neighbours": 1, "spins": "half opposed", "J_meV": 0.18}, {"pair": "Mo1–Mo1", "distance_Å": 5.73, "neighbours": 2, "spins": "parallel", "J_meV": 0.37}, {"pair": "Mo2–Mo2", "distance_Å": 5.97, "neighbours": 2, "spins": "parallel", "J_meV": 0.15}]}, "ground_state": {"method": "r²SCAN+U", "program": "dft", "energy_above_hull_meV_per_atom": 0, "magnetic_order": "ferrimagnetic", "kind_of_order_is_decided_in_this_method": false}, "notes_on_the_results": {"notes": ["They are fitted to E = −Σ J e·e over pairs of unit vectors, so a positive J favours parallel spins. There are 7 couplings, out to 6.0 Å, which take in those of longer bonds. The fit misses the energies by 0.01 meV per spin, where those energies span 0.87 meV per spin.", "All of one atom's couplings add up to: Mo1 +1.33, Mo2 +0.90, Mo3 +0.70 meV. In such a sum each counts as positive where it favours this order. In the model, parallel spins lie 0.38 meV per spin above this order, with the structure held.", "Cooled in UppASD, the model ends in another collinear order, 0.25 meV per spin below this order. That gain is 33.6% of the cooled state's energy. In that state the Mo1–Mo3 pairs at 5.68 Å that are opposed in this order have a mean cosine of +1.00, and the Mo2–Mo3 pairs at 5.70 Å that are opposed in this order have a mean cosine of +1.00.", "In a classical Monte Carlo (UppASD) the cooled state orders at 3.5 K, against 5.9 K in mean field. Since that state isn't the collinear order that was calculated, neither of its temperatures is given as a value.", "The remaining notes are on the crystal's structure and ground state.", "The magnetic order is undecided, since the lowest states are too close to rank with confidence. Its opposed Mo moments are equal, as in an antiferromagnet, and it counts as ferrimagnetic only because no symmetry relates their sites."]}, "run_times": {"this_property": ["r²SCAN+U single point, 12 runs (spin-polarised): from 35 s (78 atoms, 12 k-points) to 2.4 min (156 atoms, 6 k-points) on 16 vCPUs (AMD EPYC), summing to 14 min.", "UppASD, classical Heisenberg Monte Carlo temperature scan with the model's ground state (6 spins and 14 couplings per cell, supercells of some thousands of spins): 22 s on 16 vCPUs (Intel Xeon).", "Together these used 3.9 vCPU-hours."]}}